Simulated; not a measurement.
{"formula": "Hf2Zr3TiN6", "space_group": "C2/m", "property": "Bader charges", "method": {"name": "r²SCAN, with Bader's analysis of the density", "program": "our DFT code", "known_error": "In our tests on over 100 crystals, our DFT code's and VASP's mean charges of an element differed by 0.01 e in the median, and by about 0.3 e at most, in perchlorates, where our DFT code's match a calculation with all the electrons."}, "notes": ["A Bader charge is not an oxidation state: in a salt it's usually smaller, and in an alloy it also counts how the atoms share the space.", "Our own script averages the atoms' charges, and gives any maximum of the density on a bond between two like atoms of a non-metal or metalloid to those atoms.", "Electrons between the atoms, as in an electride, count as an atom's unless the density has a maximum there.", "The values leave out spin–orbit coupling."], "values": {"mean_charges_e": {"Hf": 2.15, "Zr": 1.93, "Ti": 1.74, "N": -1.97}, "mean_basin_volumes_Å3": {"Hf": 10.7, "Zr": 11.5, "Ti": 8.7, "N": 12.3}}, "structure": {"cell": {"a": 5.522, "b": 9.568, "c": 5.546, "beta": 109.34}, "sites": [["Hf", "4g", 0, 0.1661, 0], ["Zr", "2c", 0, 0, 0.5], ["Zr", "4h", 0, 0.3359, 0.5], ["Ti", "2b", 0, 0.5, 0], ["N", "4i", 0.2479, 0, 0.2388], ["N", "8j", 0.2451, 0.3342, 0.2384]], "relaxed_in": "r²SCAN", "starting_structure": "a calculated one from the Alexandria database"}, "ground_state": {"method": "r²SCAN", "program": "our DFT code", "energy_above_hull_meV_per_atom": 57, "magnetic_order": "none"}, "run_times": {"this_property": ["Our DFT code, r²SCAN single point with Bader charges (12 atoms, 9×9×9 k-mesh): 18 s on 16 vCPUs (AMD EPYC)."]}}